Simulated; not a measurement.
{"formula": "ZrAg", "space_group": "P4/nmm", "property": "relaxed structure and ground state", "method": {"name": "r²SCAN-L", "program": "VASP 6.6.1", "in_general": "The crystal is relaxed with density functional theory in VASP, a plane-wave PAW code, using r²SCAN-L, a meta-GGA functional that takes the density's Laplacian in place of the orbitals' kinetic energy, with spin. DFT starts from a learned potential's guess (PET-MAD or PET-OMat) where that lies near the starting structure, and from the starting structure too where the guess goes far. A few collinear magnetic orders are tried wherever a moment survives, and the relaxation keeps the starting symmetry unless such an order lowers it. All this is at 0 K, for perfectly ordered crystals, without zero-point energy, spin–orbit coupling, a Hubbard U or long-range dispersion forces. VASP gives the energies, forces and stresses, and our own optimiser moves the atoms and the cell, with the stress corrected for the finite cutoff. With moments it converges badly in VASP at these settings. In our tests on 16 small magnets a tenth of its runs failed, and only four crystals had a result after four or more hours on 16 CPUs. Four elements that it doesn't take here converged in it to energies that seem too low by over 0.1 eV per atom, and a compound could do the same.", "caveats": ["In our tests this functional took one or more elements, which it isn't run on, to energies that seem too low by over 0.1 eV per atom. A compound could do the same."]}, "values": {"volume_Å3_per_atom": 20.22, "density_g_per_cm3": 8.18, "formation_energy_eV_per_atom": -0.101, "band_gap_eV": 0.0, "magnetic_order": "none"}, "structure": {"origin_choice": 2, "cell": {"a": 3.486, "c": 6.653}, "sites": [["Zr", "2c", 0.25, 0.25, 0.1431], ["Ag", "2c", 0.25, 0.25, 0.6135]], "relaxed_in": "r²SCAN-L", "starting_structure": "a measured one from the Crystallography Open Database", "before_relaxation": {"space_group": "P4/nmm", "origin_choice": 2, "cell": {"a": 3.468, "c": 6.603}, "sites": [["Zr", "2c", 0.25, 0.25, 0.145], ["Ag", "2c", 0.25, 0.25, 0.605]]}}, "measured": ["Measured at an unlisted temperature: a = 3.468 Å and c = 6.603 Å (Acta Chemica Scandinavica, 1952; COD 1509569). The relaxed volume is 1.8% larger. In the measured cell, the relaxed fractional coordinates put every atom within 0.06 Å of its measured place."], "notes_on_the_results": {"notes": ["Relaxed ZrAg: space group P4/nmm, 4 atoms in the primitive cell, 20.22 Å³ per atom, 8.18 g/cm³", "Neighbours: Zr has 6 Ag (4 at 2.95, 1 at 3.13 and 1 at 3.52 Å) and 8 Zr (4 at 3.11 and 4 at 3.49 Å). Ag has 4 Ag at 2.89 Å and 6 Zr (4 at 2.95, 1 at 3.13 and 1 at 3.52 Å) [4 more Ag at 3.49 Å].", "Formation energy: −0.101 eV per atom, from hcp Zr (space group P6_3/mmc) and fcc Ag (space group Fm-3m).", "Magnetism: no moments. No lower state came from starting with parallel spins.", "Band gap (r²SCAN-L): none, so it is a metal. The density of states at the Fermi level, averaged over about 0.1 eV, is 0.57 per eV per atom."]}, "run_times": {"this_calculation": ["VASP, r²SCAN-L single point, 3 runs (4 atoms, light settings): from 1.8 min (294 k-points) to 3.6 min (294 k-points, spin-polarised) on 4 vCPUs (AMD EPYC), summing to 8.1 min.", "The learned potential PET-OMat, finite-difference Hessian to precondition DFT's relaxation, 2 runs (4 atoms): 8 to 10 s each on 4 vCPUs.", "VASP, r²SCAN-L relaxation (4 atoms, 216 k-points, 3 steps): 7.5 min on 4 vCPUs (AMD EPYC).", "VASP, r²SCAN-L relaxation (4 atoms, 1,352 k-points, 3 steps): 12 min on 16 vCPUs (Intel Xeon).", "VASP, r²SCAN-L single point with band energies (4 atoms, 512 k-points, bands at 148 k-points): 2.6 min on 16 vCPUs (Intel Xeon).", "Together these used 5.0 vCPU-hours."]}}